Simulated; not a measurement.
{"formula": "BaSr3Cu2", "space_group": "C2/m", "property": "orbital make-up of the electronic states", "method": {"name": "r²SCAN+rVV10, with Löwdin's projections of the states", "program": "our DFT code", "known_error": "In our tests on 61 crystals, our DFT code and VASP agreed within 0.05 eV on a centre and 1 point on a share nine times in ten, but another choice of orbitals often changes a share by 10 to 60% of itself, and typically moves a centre by 0.1 eV, or by 0.3 for an early metal's d and 0.7 for a metal's p."}, "notes": ["Our DFT code projects the states on free atoms' orbitals, made orthogonal by Löwdin's method, and our own script averages over energy, so counts and shares are approximate.", "The remaining notes are on the crystal's structure and ground state.", "r²SCAN+rVV10 can give a metal moments that are too large, or that the real one lacks, and can choose the wrong order."], "caution": "Some of these results are doubtful; see the notes after them.", "structure": {"cell": {"a": 19.056, "b": 4.367, "c": 13.997, "beta": 125.8}, "sites": [["Ba", "4i", 0.1581, 0, 0.2546], ["Sr", "4i", 0.1566, 0, 0.7598], ["Sr", "4i", 0.4112, 0, 0.0569], ["Sr", "4i", 0.413, 0, 0.5526], ["Cu", "4i", 0.2388, 0, 0.03], ["Cu", "4i", 0.238, 0, 0.5288]], "relaxed_in": "r²SCAN+rVV10", "starting_structure": "a calculated one from the Alexandria database"}, "values": {"filled_shells": null, "shares_at_the_fermi_level_percent": null}, "ground_state": {"method": "r²SCAN+rVV10", "program": "our DFT code", "energy_above_hull_meV_per_atom": 25, "magnetic_order": "ferromagnetic", "kind_of_order_is_decided_in_this_method": false}, "notes_on_the_results": {"notes": ["A run for this analysis departs from the ground state's: a moment differs by 0.28 μB. So one of the two isn't converged, or they are in different states. For that reason its figures, which follow, don't count as the crystal's values. Filled states per atom, of the shells that this analysis covers, with their centre, and in brackets their mean energies around the 10% and the 90% mark: Ba 5p, 6.0 electrons at −14.37 eV (−14.47 to −14.27); Cu 3d, 9.9 electrons at −2.99 eV (−3.52 to −2.34). Energies are from the Fermi level, and states are counted down to −12 eV, or −17 for Ba 5p. A shell may have gaps between its marks, and a little weight in a distant band can pull either one far out.", "A run for this analysis departs from the ground state's: a moment differs by 0.28 μB. So one of the two isn't converged, or they are in different states. For that reason its figures, which follow, don't count as the crystal's values. States at the Fermi level, per eV and per atom of each element: Ba 5d 0.886, Sr 4d 0.606 and Cu 3d 0.042. So the states there are 23% Ba 5d, 47% Sr 4d, 2% Cu 3d and 28% in other orbitals. The d shells of Ba and Sr are wide enough to take in part of their neighbours' states, so their shares can be too high. All the states, of both spins, per eV and atom: 0.648 at the Fermi level. Below it they average 0.771 over 0.3 eV and 0.590 over 1.5 eV, and above it 0.896 and 1.201. Within 1.5 eV of the Fermi level, and averaged over about 0.1 eV, that density is highest (1.80) at +0.70 eV, and stays above half of that from +0.18 to +1.13 eV. It is lowest (0.42) at −0.60 eV.", "The remaining notes are on the crystal's structure and ground state.", "The magnetic order is undecided, since no order with opposed spins was tried."]}, "run_times": {"this_property": ["Our DFT code, r²SCAN+rVV10 single point with density of states, 3 runs (12 atoms, 9×9×9 k-mesh, 16×16×16 k-mesh for the density of states, spin-polarised): 19 to 63 min each on 16 vCPUs, summing to 2.1 h.", "Our DFT code, r²SCAN+rVV10 single point with density of states, 3 runs (12 atoms, 16×16×16 k-mesh for the density of states, spin-polarised): from 21 min (9×9×9 k-mesh) to 46 min (13×13×13 k-mesh) on 32 vCPUs (Intel Xeon), summing to 1.8 h.", "Our DFT code, r²SCAN+rVV10 single point with density of states, with its SCF unconverged, 4 runs (12 atoms, 13×13×13 k-mesh, 16×16×16 k-mesh for the density of states, spin-polarised): 25 to 49 min each on 32 vCPUs (Intel Xeon), summing to 2.6 h.", "Our DFT code, r²SCAN+rVV10 single point with density of states, out of memory, 2 runs (12 atoms, 13×13×13 k-mesh, 16×16×16 k-mesh for the density of states, spin-polarised): 5 to 9 s each on 32 vCPUs (Intel Xeon).", "Together these used 174 vCPU-hours.", "Of these, the runs added for the analysis of the shells (methods run: r²SCAN+rVV10) used 84 vCPU-hours.", "Of these, the runs added for the analysis of the Fermi level (methods run: r²SCAN+rVV10) used 90 vCPU-hours.", "A calculation may also rest on runs that weren't added for it."]}}